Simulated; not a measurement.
{"formula": "Mg8B5N10I", "space_group": "Imma", "property": "point defect", "of": {"defect": "B vacancy", "site": ["B", "8h", 0, 0.1138, 0.0994]}, "method": {"name": "HSE06 supercell at one k-point, with the atoms held where r²SCAN left them after a search in PBEsol, and corrected for its size", "program": "VASP 6.6.1, with our DFT code for the band gap and the permittivities, and pydefect 0.10.1 for the correction"}, "notes": ["VASP then ran HSE06 on six of the defect's structures and on the perfect cell, with the atoms held. Those are the states that were stable in r²SCAN or might become so, and the hybrid hasn't tested any other charge. The valence-band top is the perfect cell's highest level, moved by r²SCAN's step from its k-point to the true top, and the gap of 3.9 eV is HSE06's by our DFT code. These values leave out spin–orbit coupling, which hardly changes the ground state's gap.", "At a charge of −1 or above, the vacancy's holes can bond the anions around it in many ways. So further starting structures brought those anions together, or moved one towards the empty site. The most promising new structures, if any, were also relaxed in r²SCAN, and count where it finds them clearly lower. A still lower one isn't ruled out.", "Each charge's spin was chosen at a k-point that splits degenerate levels, and in PBEsol unless another came close there, so a higher one may be the true one. Only the nearest neighbours are listed, so longer bonds may be left out.", "The remaining notes are on the crystal's structure and ground state.", "The gap in r²SCAN is typically 20 to 30% too narrow, by our tests."], "caution": "Some of these results are doubtful; see the notes after them.", "values": {"host_band_gap_eV": 3.93, "stable_charges": [3, 2, 1, 0, -1], "transition_levels": [{"charges": "+3/+2", "above_valence_band_eV": 0.48, "below_conduction_band_eV": 3.46}, {"charges": "+2/+1", "above_valence_band_eV": 2.27, "below_conduction_band_eV": 1.66}, {"charges": "+1/0", "above_valence_band_eV": 2.58, "below_conduction_band_eV": 1.35}, {"charges": "0/-1", "above_valence_band_eV": 3.18, "below_conduction_band_eV": 0.75}]}, "structure": {"cell": {"a": 9.347, "b": 13.526, "c": 11.18}, "sites": [["Mg", "8f", 0.2487, 0, 0], ["Mg", "8g", 0.25, 0.0657, 0.25], ["Mg", "8g", 0.25, 0.6452, 0.25], ["Mg", "8i", 0.2039, 0.25, 0.0252], ["B", "4e", 0, 0.25, 0.8463], ["B", "8h", 0, 0.0443, 0.6481], ["B", "8h", 0, 0.1138, 0.0994], ["N", "8i", 0.1425, 0.25, 0.8492], ["N", "16j", 0.1424, 0.0432, 0.65], ["N", "16j", 0.1431, 0.1152, 0.0972], ["I", "4e", 0, 0.25, 0.4031]], "relaxed_in": "r²SCAN", "starting_structure": "a measured one from the Crystallography Open Database"}, "ground_state": {"method": "r²SCAN", "program": "our DFT code", "energy_above_hull_meV_per_atom": 13, "magnetic_order": "none"}, "notes_on_the_results": {"notes": ["Charges from +3 to −3 were calculated, in a supercell of 96 atoms whose images lie 9.9 Å apart. There, at one mean-value k-point, away from Γ, VASP relaxed 31 defect structures with PBEsol, and then, with r²SCAN, the best at each charge that the defect held. A relaxation stops, often at its first step in the second functional, once it is predicted to gain under 4 meV more in the first or 8 meV in the second, and that gain is counted. One that runs out of steps may have up to 50 meV left. The size correction (after Kumagai and Oba) uses a static permittivity of 5.2 to 7.2 by axis. Of three sites it is on the one that is lowest at a charge of −3, by 0.00 and 0.35 eV in PBEsol. Its other charges were started only there, and on another site its levels may differ.", "As the Fermi level rises through the gap, the defect's charge goes from +3 to +2, then +1, then 0, then −1. (+3/+2) lies 0.48 eV above the valence-band top and 3.46 eV below the conduction-band bottom. (+2/+1) lies 2.27 eV above the valence-band top and 1.66 eV below the conduction-band bottom. (+1/0) lies 2.58 eV above the valence-band top and 1.35 eV below the conduction-band bottom. (0/−1) lies 3.18 eV above the valence-band top and 0.75 eV below the conduction-band bottom.", "Counting from the valence-band top, the study from r²SCAN's energies, in the same gap, has (+3/+2) at 0.43 eV; (+2/+1) at 2.08 eV; (+1/0) at 2.52 eV; (0/−1) at 3.14 eV.", "At a charge of −1, its 2 nearest N (at first 1.34 Å away) move about 0.5 Å inwards, and two N have formed a bond of 1.66 Å. At a charge of 0, with one unpaired electron and 88% of the atoms' spin on two N, its 2 nearest N (at first 1.34 Å away) move about 0.6 Å inwards, and two N have formed a bond of 1.41 Å. At a charge of +1, with two unpaired electrons and 89% of the atoms' spin on two N, its 2 nearest N (at first 1.34 Å away) move about 0.7 Å inwards, and two N have formed a bond of 1.29 Å. At a charge of +2, with one unpaired electron and 89% of the atoms' spin on two N, one Mg atom nearby moves 1.2 Å away from the site, and then has 3 N at 2.01 to 2.24 Å and 1 I at 2.76 Å, while one other Mg atom moves 1.1 Å away from the site, and two N have formed a bond of 1.18 Å. At a charge of +3, one N atom nearby moves 1.3 Å, and then has 1 N at 1.12 Å, while one other N atom moves 1.2 Å.", "At a charge of +3, HSE06 leaves a force of 1.4 eV/Å, net of any in the perfect cell, on an atom, so that state might gain up to some tenths of an eV by relaxing.", "In the study in r²SCAN, the last hole at a charge of +3 is bound hardly more deeply, if at all, than one that traps itself in the perfect crystal, which gains 0.33 eV with its self-interaction avoided. So it may belong or pass to the host, and that charge may not be stable. HSE06 often makes so wide a gap too narrow, by a few tenths of an eV or, in the widest, by over 2 eV, so levels may lie further from one edge or both than is given, and one just inside the true gap may be missed."], "on_the_method": {"known_error": "This sort of defect wasn't checked systematically, but donors' levels deeper than 0.1 eV were 0.3 eV from measured ones on average, and anion vacancies' 0.5 eV."}}, "run_times": {"this_property": ["Our DFT code, HSE06 single point (48 atoms, 2×2×2 k-mesh): 2.1 min on 16 vCPUs (Intel Xeon).", "Our DFT code, r²SCAN single point with band energies (48 atoms, 3×3×3 k-mesh, bands at 4 k-points): 8 s on 16 vCPUs (AMD EPYC).", "Our DFT code, r²SCAN DFPT Γ-point phonons, permittivity and Born charges with their ground state (48 atoms, 16 k-points, further k-points of its own for the field's response): 1.8 min on 16 vCPUs (AMD EPYC).", "pydefect, finite-size charge corrections, 38 runs: 2 to 4 s each on 4 vCPUs, summing to 1.7 min.", "Its runs, timed or not, include those on the perfect crystal, and the semilocal search for the defect's structures."]}}